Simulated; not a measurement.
{"formula": "C9H14O5", "space_group": "P2_1", "property": "band gap under pressure", "method": {"name": "r²SCAN+rVV10, from cells of slightly less and more volume with the shape and atoms relaxed, at 0 K", "program": "dft", "known_error": "In our tests of r²SCAN on nine mostly stiff crystals without moments, the gap's dE/d ln V was on average 1.0 eV from the measured one and its dE/dP 7 meV per GPa, though a soft crystal's error per GPa can be many times that."}, "notes": ["Its molecules, chains or layers are only weakly bound to one another, so the modulus, and any slope per GPa, is rough.", "The remaining notes are on the crystal's structure and ground state.", "In a crystal of molecules, the gap in r²SCAN+rVV10 was typically 35 to 45% narrower than by G₀W₀ in our tests."], "caution": "Some of these results are doubtful; see the notes after them.", "structure": {"cell": {"a": 8.191, "b": 5.864, "c": 10.33, "beta": 110.66}, "sites": [["C", "2a", -0.0002, 0, 0.2575], ["C", "2a", 0.0989, 0.4897, 0.6442], ["C", "2a", 0.1527, 0.0904, 0.9022], ["C", "2a", 0.2372, 0.3252, 0.9179], ["C", "2a", 0.2548, 0.3274, 0.6906], ["C", "2a", 0.3327, 0.6851, 0.6251], ["C", "2a", 0.3568, 0.3704, 0.0644], ["C", "2a", 0.3732, 0.4302, 0.6204], ["C", "2a", 0.4349, 0.8791, 0.3151], ["H", "2a", 0.0108, 0.4497, 0.5397], ["H", "2a", 0.079, 0.1544, 0.2759], ["H", "2a", 0.0878, 0.8526, 0.2787], ["H", "2a", 0.072, 0.0797, 0.9665], ["H", "2a", 0.0712, 0.0506, 0.7958], ["H", "2a", 0.2202, 0.1514, 0.6576], ["H", "2a", 0.254, 0.9599, 0.9354], ["H", "2a", 0.2841, 0.3574, 0.1345], ["H", "2a", 0.3653, 0.9778, 0.3686], ["H", "2a", 0.3982, 0.3592, 0.4429], ["H", "2a", 0.413, 0.5406, 0.0725], ["H", "2a", 0.3855, 0.9242, 0.2059], ["H", "2a", 0.4122, 0.6981, 0.3254], ["H", "2a", 0.4617, 0.2447, 0.094], ["O", "2a", 0.1124, 0.5047, 0.8828], ["O", "2a", 0.1772, 0.7129, 0.638], ["O", "2a", 0.3016, 0.37, 0.4775], ["O", "2a", 0.3449, 0.346, 0.8352], ["O", "2a", 0.418, 0.8469, 0.6127]], "relaxed_in": "r²SCAN+rVV10", "starting_structure": "a measured one from the Crystallography Open Database"}, "values": {"gap_slope_with_pressure_meV_per_GPa": -54.2, "gap_slope_with_log_volume_eV": 0.63, "least_direct_gap_slope_with_log_volume_eV": 0.36, "hydrostatic_bulk_modulus_GPa": 11.7}, "ground_state": {"method": "r²SCAN+rVV10", "program": "dft", "energy_above_hull_meV_per_atom": 190, "band_gap_eV": 4.8, "magnetic_order": "none"}, "notes_on_the_results": {"notes": ["With 2% less and more volume (steps of 0.02 in ln V), and the shape and atoms relaxed, the pressure changes by +0.26 and −0.21 GPa, which is a bulk modulus of 11.7 GPa. Each 1% of volume changes a by 0.40%, b by 0.35% and c by 0.22%, and the angles too.", "The r²SCAN+rVV10 gap changes by −13 meV when squeezed and by +12 meV when stretched, so dE/d ln V is 0.63 eV and dE/dP is −54.2 meV per GPa.", "The least direct gap changes by −7 meV when squeezed and by +7 meV when stretched, so its dE/d ln V is 0.36 eV and its dE/dP is −30.8 meV per GPa.", "A slope of under 1 eV in the volume is within the method's error, so even its sign is unsure.", "The remaining notes are on the crystal's structure and ground state.", "Its volume ends 6% smaller than in the measured structure from which it began. The calculation leaves out thermal and zero-point expansion."]}, "run_times": {"this_property": ["r²SCAN+rVV10 relaxation in a fixed cell, 9 runs (56 atoms, 96 k-points): from 33 s (6 steps) to 2.4 min (10 steps) on 16 vCPUs, summing to 10 min.", "r²SCAN+rVV10 single point with band energies, 3 runs (56 atoms, 24 k-points): from 14 s to 35 s (both of those: bands at 58 k-points) on 16 vCPUs, summing to 72 s.", "Together these used 3.0 vCPU-hours."]}}